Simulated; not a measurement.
{"formula": "SrPr2Al2O7", "space_group": "I4/mmm", "property": "relaxed structure and formation energy", "method": {"name": "r²SCAN", "program": "our DFT code", "known_error": "On compounds of trivalent lanthanides with 4f in the core in our tests, it missed measured volumes by 1.5% and five formation enthalpies by 0.1 eV per atom on average. Its competing phases and elements may have used any of our builds. Put on one zero, their energies agreed within 0.13 meV per atom in nine of ten, but about one magnetic run in fifty ended in another state."}, "notes": ["A learned potential took the relaxation's first steps, and DFT finished it. No distortion of lower symmetry was looked for, except any that an order of spins or orbitals brings, so the crystal may be unstable against one.", "The hull is built from a list of measured and predicted phases of these elements, in the same method. Most of those were relaxed by a learned potential and then loosely by DFT, which in a few left the potential's cell as it was.", "A label such as O1 counts that element's sites, in the structure's order.", "The formation energy is relative to fcc Sr (ferromagnetic in r²SCAN, unlike the real metal; the moments lower that metal by about 8 meV per Sr atom), double hcp Pr, fcc Al and O₂ molecules.", "Our list of phases has no other structure of this formula, so none was compared.", "Pr is calculated as trivalent, with its 4f electrons held in the core, so their moment and levels are left out. Its PAW file is pslibrary's, regenerated with an added f projector that was set by agreement with VASP.", "Holding 4f in the core leaves false steps in formation energy from one lanthanide to the next. In our tests against measurement, and relative to La₂O₃, the sesquioxides in plain r²SCAN are bound too weakly by 0.4 eV for each Pr, 0.25 for Nd and 0.1 for Sm, and too strongly by up to 0.1 for Tb to Er and 0.2 for Tm. Gd's and Lu's, with 4f in the valence, are 0.15 and 0.2 too weak on that scale. The steps are smaller in alloys. The energy above the hull mostly cancels these steps. A frozen 4f shell overstates the lanthanides' contraction. In our r²SCAN tests against measured cells, insulators' volumes were typically 2% too large with Pr or Nd and 1 to 2% too small with Dy to Tm, against 0.5% too large with Y, La or Lu. Pr's filled 4f level can really lie above the anions' bands, and narrow the gap greatly. Pr₂O₃'s measured optical gap is 3.9 eV (quoted by Boust et al., arXiv:2110.00400), while in our test HSE06 gave 5.3 with Pr's 4f shell frozen.", "The gap in r²SCAN is usually too narrow, unless a real 4f level lies inside it."], "structure": {"cell": {"a": 3.734, "c": 20.418}, "sites": [["Sr", "2a", 0, 0, 0], ["Pr", "4e", 0, 0, 0.1803], ["Al", "4e", 0, 0, 0.4096], ["O", "2b", 0, 0, 0.5], ["O", "4e", 0, 0, 0.2989], ["O", "8g", 0, 0.5, 0.1002]], "relaxed_in": "r²SCAN", "before_relaxation": {"source": "a calculated one, made by putting other elements into a structure from the Materials Project or the Crystallography Open Database and relaxing it with the learned potential PET-OMat", "space_group": "I4/mmm", "cell": {"a": 3.762, "c": 20.517}, "sites": [["Sr", "2a", 0, 0, 0], ["Pr", "4e", 0, 0, 0.1808], ["Al", "4e", 0, 0, 0.4088], ["O", "2b", 0, 0, 0.5], ["O", "4e", 0, 0, 0.2984], ["O", "8g", 0, 0.5, 0.1009]]}}, "values": {"formation_energy_eV_per_atom": -3.473, "energy_above_hull_meV_per_atom": 0, "band_gap_eV": 3.59, "gap_is_direct": false, "least_direct_gap_eV": 4.0, "density_g_per_cm3": 6.25, "volume_Å3_per_atom": 11.86, "magnetic_order_without_4f_moments": "none", "dimensions_of_bonding": 3, "is_polar": false, "nearest_neighbours_Å": {"Al–O": 1.85, "Pr–O": 2.42, "Sr–O": 2.64}, "neighbours": {"Sr": "12 O (4 at 2.64 and 8 at 2.77 Å) [SrO₁₂ cuboctahedron]", "Pr": "9 O (1 at 2.42, 4 at 2.48 and 4 at 2.67 Å)", "Al": "6 O (1 at 1.85, 4 at 1.88 and 1 at 2.26 Å) [AlO₆ octahedron, uneven bonds, angles 84 to 96°]", "O1": "2 Al at 1.85 Å (180° apart) and 4 Sr at 2.64 Å", "O2": "1 Al at 2.26 Å and 5 Pr (1 at 2.42 and 4 at 2.67 Å)", "O3": "2 Al at 1.88 Å (168° apart), 2 Pr at 2.48 Å and 2 Sr at 2.77 Å"}, "shortest_distances_of_other_pairs_Å": {"Pr–Al": 3.22, "Sr–Al": 3.22, "Sr–Pr": 3.68, "Al–Al": 3.69, "Sr–Sr": 3.73, "Pr–Pr": 3.73}, "lowest_mixture_of_other_formulas": [{"formula": "SrPrAlO4", "space_group": "I4mm", "share_of_atoms": 0.583, "formation_energy_eV_per_atom": -3.406, "structure_is_from": "the Materials Project"}, {"formula": "PrAlO3", "space_group": "R-3c", "share_of_atoms": 0.417, "formation_energy_eV_per_atom": -3.555, "structure_is_from": "the Materials Project"}], "energy_above_that_mixture_meV_per_atom": -4}, "notes_on_the_results": {"notes": ["Through its 12 O, Sr shares faces with 4 Sr, 2 Pr and 8 Al, and corners with 4 Sr and 8 Pr. Through its 9 O, Pr shares faces with 1 Sr, 4 Pr and 4 Al, edges with 4 Pr, and corners with 4 Sr, 4 Pr and 1 Al. Through its 6 O, Al shares faces with 4 Sr and 4 Pr, and corners with 1 Pr and 5 Al (Al–O–Al 168 to 180°).", "No moments survive from a start with parallel spins.", "The band gap is indirect, from the zone-boundary point k = (0.5, 0.5, 0) to the zone-boundary point k = (0, 0, 1). The least direct gap lies at the zone-boundary point k = (0, 0, 1). Here k is in the reciprocal axes of the conventional cell."]}, "run_times": {"relaxation_and_ground_state": ["Our DFT code, r²SCAN single point, 2 runs (12 atoms): 9 s (72 k-points, spin-polarised) and 11 s (256 k-points) on 4 vCPUs (Intel Xeon).", "Our DFT code, r²SCAN relaxation (12 atoms, 72 k-points, 7 steps): 10 s on 4 vCPUs (Intel Xeon).", "Our DFT code, r²SCAN single point with band energies, 2 runs (12 atoms, 72 k-points): 7 s (bands at 12 k-points) and 12 s (bands at 62 k-points) on 4 vCPUs (Intel Xeon).", "Together these used 3.3 vCPU-minutes."]}}